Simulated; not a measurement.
{"material": "amorphous Ta₂O₅", "defect": "Ag in place of Ta", "method": "These results are calculated by density functional theory, in the hybrid HSE06 unless a key names another functional. The film is modelled by 6 periodic cells, with no surface, which were chosen from 8 for a low energy and a wide gap. First the learned potential PET-MAD-S 1.6 quenched them from the melt at about 70 K/ps, with springs to keep hot anions from pairing. r²SCAN then aged each by keeping whichever of over 100 local disturbances lowered it, and r²SCAN+rVV10 relaxed it to zero stress. Plain r²SCAN then relaxed its atoms once more. Each site is a random Ta atom of a cell. The film only relaxes about the defect, and isn't melted or annealed with it, so an impurity that was there during growth may be bonded otherwise. Our plane-wave PAW DFT code relaxed each charge at fixed volume and spin, first in r²SCAN (500 eV) from distorted starts and from the neighbouring charges' structures, and then in HSE06 (450 eV) from the best of those, at Γ. Spin–orbit coupling and zero-point motion are left out. Charged cells have Kumagai and Oba's correction, and vertical levels that of Gake et al., both in our own code, with the film's dielectric constants from perturbation theory in r²SCAN, at Γ in one to three of its cells.", "known_error": "In our tests, mostly on vacancies, H and main-group guests in oxides and nitrides, a site's thermodynamic level in HSE06 moved by 0.05 eV in VASP at the same structures (root mean square), by 0.2 in a cell four times as large, and by 0.2 with 60% more starts, which moved a mean of six sites by 0.1. Most hardly moved, and a few by 1 eV or more. Those starts moved HSE06's vertical levels by 0.4 eV, and formation energies in both HSE06 and r²SCAN by 0.2, apart from two sites in Si₃N₄. Where we compared them, HSE06's gaps of such cells lay from about 1.5 eV under measured ones (SiO₂ and AlN) to about 1 over (Nb₂O₅), so whether a level near an edge is in a real film's gap isn't settled.", "check_against_measurements": "In HSE06, eleven vertical levels in amorphous oxides were 0.9 eV from measured absorption, photoemission and detrapping energies (root mean square), which misses our bar of 0.6, though an absorption also has the attraction that these leave out. The error in a change was 1.2 eV, against 2.1 for predicting none. HSE06's thermodynamic levels in two silicate glasses failed against redox potentials in melts: under 80% of pairs were in order, and changes were worse than predicting none. A melt compensates each charge and these cells don't, and the errors follow the defect's charge, by about 1 eV for each unit.", "definitions": "A level is the Fermi level at which two relaxed charges are equal in energy, whatever barrier lies between them. A vertical level keeps the atoms of its first charge, and has no attraction between electron and hole. Each method's edges are its own highest filled and lowest empty levels of the same cell with nothing added. They can be tail states, and they and the film's own traps can lie on the miscoordinated atoms that a fast quench leaves. U is the level at which a charge gains an electron less that at which it loses one. It is given only at sites where every carrier is on or beside the defect, and the spin on the Ag changes in both steps with no bond between anions made or broken, so its mean needn't be the difference of the mean levels. A carrier counts as spread if under about half of it lies in a sphere of 15 atoms' volume. So small a cell can't hold a shallow, hydrogen-like state. A state with no unpaired electron is spin-restricted. Each method has its own state of each charge, which is the lowest that it found, except that one with a spread carrier has to be 0.7 eV lower to count, and one with a carrier trapped elsewhere 0.5 eV. Charges that weren't tried can be lower, as the film itself can trap further carriers. A bond is any contact within 0.45 Å of the covalent radii's sum that no third atom bridges at over 80°. Formation energies have the Fermi level at the method's own valence edge, and exchange atoms with fcc Ag and bcc Ta. They leave out what the glass itself gained, where undoing the defect shows a gain. If the Ag held all the change, its formal valence would be the charge plus 5. An atom's spin or share is that in its Voronoi cell.", "charges_tried": ["0", "−1", "−2", "−3", "−4"], "site": "1 of 6", "place_angstrom": [4.39, 11.24, 7.65], "bonds_of_the_Ta_that_was_there_in_r2scan": "O at 1.78, O at 1.90, O at 1.96, O at 1.98, O at 2.07, O at 2.70 Å", "the_host_cells_atoms_by_number_of_bonds_in_r2scan": {"O": {"2": 53, "3": 22}, "Ta": {"5": 9, "6": 20, "7": 1}}, "structure_before_relaxing_made_from_the_r2scan_host": {"lattice_angstrom": [[11.413, -0.349, -0.217], [-0.349, 11.32, 0.13], [-0.217, 0.13, 11.125]], "positions_angstrom": {"O1": [8.39, 8.03, 9.64], "O2": [5.21, 3.06, 1.51], "O3": [7.69, 10.3, 8.72], "O4": [4.25, 1.83, 8.13], "O5": [6.27, 1.08, 4.28], "O6": [5.85, 6.81, 9.1], "O7": [4.13, 5.44, 6.31], "O8": [10.69, 1.02, 4.06], "O9": [8.63, 0.53, 6.04], "O10": [5.92, 9.08, 10.5], "O11": [3.2, 9.25, 10.87], "O12": [-0.06, 3.34, 7.17], "O13": [9.57, 10.36, 0.02], "O14": [6.86, 10.73, 1.04], "O15": [0.57, 10.47, 2.25], "O16": [1.5, 1.7, 1.94], "O17": [8.65, 8.27, 1.44], "O18": [6.28, 3.87, 9.94], "O19": [6.14, 5.51, 0.68], "O20": [3.11, 7.39, 8.04], "O21": [9.28, 5.94, 2.8], "O22": [1.87, -0.03, 10.65], "O23": [9.98, 3.54, 9.46], "O24": [7.25, 4.32, 3.04], "O25": [9.88, 3.52, 2.8], "O26": [8.43, 2.85, 4.96], "O27": [3.79, 1.83, 3.54], "O28": [4.26, 0.06, 5.82], "O29": [0.79, 9.4, 8.11], "O30": [2.76, 4.32, 2.14], "O31": [4.85, 0.27, 10.2], "O32": [7.99, 2.65, 7.74], "O33": [5.07, 8.6, 1.82], "O34": [8.62, 4.3, 0.26], "O35": [10.56, 4.83, 5.13], "O36": [10.38, 7.06, 7.51], "O37": [-0.1, 9.56, 10.89], "O38": [4.64, -0.11, 1.82], "O39": [7.36, 7.9, 7.12], "O40": [9.51, 7.58, 5.26], "O41": [2.03, 5.76, 4.74], "O42": [10.84, 8.05, 3.03], "O43": [1.51, 5.67, 7.2], "O44": [3.31, 2.27, -0.01], "O45": [3.38, 6.04, 10.67], "O46": [-0.06, 10.22, 5.11], "O47": [5.37, 9.81, 4.08], "O48": [7.79, 2.05, 1.37], "O49": [1.08, 4.5, 9.56], "O50": [0.58, 5.94, 2.25], "O51": [5.66, 3.14, 6.14], "O52": [4.26, 6.37, 3.05], "O53": [8.23, 5.36, 8.29], "O54": [10.3, 0.76, 1.53], "O55": [6.51, 0.71, 7.27], "O56": [1.75, 1.97, 8.68], "O57": [1.31, 8.18, 5.63], "O58": [0.87, 3.44, 4.14], "O59": [4.16, 7.89, 5.22], "O60": [0.0, 1.75, 10.65], "O61": [-0.08, 3.71, 1.16], "O62": [7.08, 7.5, 3.71], "O63": [2.76, 10.75, 8.67], "O64": [1.24, 7.51, 9.92], "O65": [10.34, 6.47, 0.13], "O66": [8.16, 1.45, 9.95], "O67": [2.15, 7.98, 2.87], "O68": [8.76, 9.84, 3.85], "O69": [7.89, 5.47, 5.55], "O70": [9.85, 9.88, 6.76], "O71": [5.2, 9.53, 7.87], "O72": [10.32, 0.97, 8.2], "O73": [2.59, 10.44, 4.03], "O74": [3.85, 4.58, 8.75], "O75": [2.52, 3.27, 6.22], "Ta76": [1.1, 9.34, 3.69], "Ta77": [3.37, 2.61, 1.91], "Ta78": [4.61, 0.02, 3.74], "Ta79": [1.64, 9.44, 9.86], "Ta80": [-0.04, 2.52, 2.77], "Ta81": [3.16, 1.22, 9.7], "Ta82": [8.88, 4.51, 4.22], "Ta83": [5.29, 7.96, 3.55], "Ta84": [5.01, 10.03, 0.52], "Ta85": [5.13, 5.49, 10.12], "Ta86": [-0.27, 8.85, 6.7], "Ta87": [9.63, 10.88, 5.09], "Ta88": [9.72, 8.22, -0.1], "Ta89": [4.08, 3.7, 7.03], "Ta90": [6.92, 3.82, 1.33], "Ta91": [2.92, 6.97, 6.23], "Ta92": [0.11, 2.85, 9.08], "Ta93": [0.8, 4.33, 5.88], "Ta94": [10.36, 4.92, 1.32], "Ta95": [8.16, 3.8, 9.28], "Ta96": [2.38, 6.06, 2.94], "Ta97": [8.63, 6.63, 6.84], "Ta98": [8.56, 0.57, 0.56], "Ta99": [8.53, 0.69, 8.09], "Ta100": [6.61, 8.67, 8.83], "Ta101": [0.32, 0.05, 0.55], "Ta102": [9.0, 7.9, 3.32], "Ta103": [2.12, 6.02, 9.21], "Ta104": [7.01, 1.89, 5.72], "Ag105": [4.39, 11.24, 7.65]}}, "gap_in_hse06_ev": 4.85, "gap_in_r2scan_ev": 3.75, "levels": [{"charges": "0/−1", "above_valence_edge_in_hse06_ev": 1.32, "below_conduction_edge_in_hse06_ev": 3.53, "above_valence_edge_in_r2scan_ev": 0.95, "notes_on_hse06": ["Here the spin changes on the atoms beside the Ag, and hardly on the Ag itself."]}, {"charges": "−1/−2", "above_valence_edge_in_hse06_ev": 1.99, "below_conduction_edge_in_hse06_ev": 2.86, "above_valence_edge_in_r2scan_ev": 1.08, "notes_on_hse06": ["Here the spin changes on the atoms beside the Ag, and hardly on the Ag itself."]}, {"charges": "−2/−3", "above_valence_edge_in_hse06_ev": 1.84, "below_conduction_edge_in_hse06_ev": 3.02, "above_valence_edge_in_r2scan_ev": 1.1}, {"charges": "−3/−4", "above_valence_edge_in_hse06_ev": 2.03, "below_conduction_edge_in_hse06_ev": 2.82, "above_valence_edge_in_r2scan_ev": 1.47}, {"charges": "−1/−3", "above_valence_edge_in_hse06_ev": 1.91, "below_conduction_edge_in_hse06_ev": 2.94, "above_valence_edge_in_r2scan_ev": 1.09}], "vertical_levels": [{"from_charge": "0", "to_charge": "−1", "above_valence_edge_in_hse06_ev": 2.63, "below_conduction_edge_in_hse06_ev": 2.23}, {"from_charge": "−1", "to_charge": "−2", "above_valence_edge_in_hse06_ev": 4.07, "below_conduction_edge_in_hse06_ev": 0.79}, {"from_charge": "−2", "to_charge": "−1", "above_valence_edge_in_hse06_ev": 0.59, "below_conduction_edge_in_hse06_ev": 4.26}, {"from_charge": "−3", "to_charge": "−2", "above_valence_edge_in_hse06_ev": 0.64, "below_conduction_edge_in_hse06_ev": 4.21}, {"from_charge": "−3", "to_charge": "−4", "above_valence_edge_in_hse06_ev": 3.58, "below_conduction_edge_in_hse06_ev": 1.28}, {"from_charge": "−4", "to_charge": "−3", "above_valence_edge_in_hse06_ev": 0.88, "below_conduction_edge_in_hse06_ev": 3.98}], "states_in_hse06": [{"charge": "0", "unpaired_electrons": 0, "carriers": "on or beside the defect", "lowest_of_the_charges_tried_at_fermi_levels": "below 1.32 eV", "formation_energy_in_r2scan_ev": 12.25, "bonds_of_the_added_Ag": "O at 1.96, O at 1.99, O at 2.12, O at 2.14 Å", "new_bonds_between_anions": ["O28–O63 at 1.32 Å"], "other_minima": [{"uncorrected_energy_over_this_in_hse06_ev": -0.4, "unpaired_electrons": 2, "carriers": "some trapped elsewhere in the film"}, {"uncorrected_energy_over_this_in_hse06_ev": 0.07, "unpaired_electrons": 0}], "unpaired_electrons_tried_in_either_method": [0, 2, 4], "starts": {"HSE06": 5, "r²SCAN": 44}, "largest_force_ev_per_angstrom": 0.055, "relaxed_positions_of_atoms_that_moved_over_0.15_angstrom": {"O4": [4.31, 2.25, 8.32], "O5": [6.05, 1.03, 4.33], "O12": [0.02, 3.22, 7.08], "O15": [0.85, 10.59, 2.36], "O27": [3.66, 1.76, 3.37], "O28": [3.04, -0.36, 7.27], "O31": [4.77, 0.27, 10.37], "O37": [-0.08, 9.46, 11.1], "O38": [4.51, -0.29, 1.78], "O49": [1.12, 4.37, 9.47], "O56": [1.7, 1.73, 8.66], "O71": [5.12, 9.28, 7.71], "O72": [10.19, 1.0, 8.13], "O73": [2.75, 10.46, 4.58], "O74": [3.87, 4.76, 8.68], "Ta77": [3.32, 2.67, 1.78], "Ta78": [4.57, 0.03, 3.56], "Ta79": [1.54, 9.3, 9.99], "Ta81": [3.35, 1.28, 9.57], "Ta84": [5.03, 9.9, 0.42], "Ta92": [0.1, 2.68, 8.98], "Ta99": [8.35, 0.69, 8.06], "Ta100": [6.53, 8.68, 8.67], "Ag105": [3.8, 9.76, 6.31]}}, {"charge": "−1", "unpaired_electrons": 1, "carriers": "on or beside the defect", "lowest_of_the_charges_tried_at_fermi_levels": "above 1.32 eV and below 1.91 eV", "formation_energy_in_r2scan_ev": 13.2, "correction_included_in_hse06_ev": 0.12, "bonds_of_the_added_Ag": "O at 2.27, O at 2.30, O at 2.32 Å", "new_bonds_between_anions": ["O28–O55 at 1.30 Å"], "atoms_with_most_spin": [{"atom": "O28", "spin": 0.47, "from_the_added_atom_angstrom": 2.3, "bonds": "O at 1.30, Ag at 2.30, Ta at 2.35 Å"}, {"atom": "O55", "spin": 0.45, "from_the_added_atom_angstrom": 3.0, "bonds": "O at 1.30, Ta at 2.14 Å"}], "other_minima": [{"uncorrected_energy_over_this_in_hse06_ev": 0.18, "unpaired_electrons": 1}, {"uncorrected_energy_over_this_in_hse06_ev": 0.98, "unpaired_electrons": 1}, {"uncorrected_energy_over_this_in_hse06_ev": 1.25, "unpaired_electrons": 3}, {"uncorrected_energy_over_this_in_hse06_ev": 1.42, "unpaired_electrons": 3}, {"uncorrected_energy_over_this_in_hse06_ev": 1.47, "unpaired_electrons": 1}], "unpaired_electrons_tried_in_either_method": [1, 3], "starts": {"HSE06": 9, "r²SCAN": 37}, "largest_force_ev_per_angstrom": 0.011, "relaxed_positions_of_atoms_that_moved_over_0.15_angstrom": {"O1": [8.42, 8.18, 9.66], "O3": [7.47, 10.4, 8.62], "O4": [4.31, 2.16, 8.29], "O5": [6.27, 1.18, 4.15], "O9": [8.45, 0.5, 6.08], "O11": [3.16, 9.2, 11.05], "O15": [0.65, 10.55, 2.38], "O23": [9.93, 3.4, 9.19], "O27": [3.72, 1.8, 3.36], "O28": [4.63, 0.37, 6.02], "O29": [0.66, 9.37, 8.24], "O31": [4.87, 0.27, 10.41], "O32": [7.68, 2.36, 7.7], "O33": [5.2, 8.58, 1.92], "O34": [8.64, 4.23, 0.12], "O37": [-0.1, 9.54, 11.05], "O38": [4.66, -0.24, 1.89], "O42": [10.88, 8.14, 3.18], "O53": [8.17, 5.18, 8.24], "O55": [5.75, 0.52, 6.66], "O56": [1.75, 1.79, 8.67], "O63": [2.68, 10.67, 8.88], "O71": [5.11, 9.2, 7.72], "O73": [2.66, 10.51, 4.35], "Ta77": [3.3, 2.64, 1.75], "Ta81": [3.38, 1.1, 9.54], "Ta92": [0.23, 2.75, 9.07], "Ta100": [6.47, 8.69, 8.68], "Ag105": [3.14, 9.81, 6.78]}}, {"charge": "−2", "unpaired_electrons": 0, "carriers": "on or beside the defect", "formation_energy_in_r2scan_ev": 14.28, "correction_included_in_hse06_ev": 0.32, "bonds_of_the_added_Ag": "O at 2.25, O at 2.31, O at 2.48, O at 2.50 Å", "new_bonds_between_anions": ["O28–O55 at 1.45 Å"], "other_minima": [{"uncorrected_energy_over_this_in_hse06_ev": 0.33, "unpaired_electrons": 0}, {"uncorrected_energy_over_this_in_hse06_ev": 0.27, "unpaired_electrons": 2}, {"uncorrected_energy_over_this_in_hse06_ev": 2.48, "unpaired_electrons": 2, "carriers": "some trapped elsewhere in the film"}], "unpaired_electrons_tried_in_either_method": [0, 2], "starts": {"HSE06": 5, "r²SCAN": 40}, "largest_force_ev_per_angstrom": 0.018, "relaxed_positions_of_atoms_that_moved_over_0.15_angstrom": {"O1": [8.45, 8.21, 9.65], "O3": [7.45, 10.44, 8.6], "O4": [4.34, 2.15, 8.27], "O5": [6.36, 1.17, 3.81], "O9": [8.46, 0.53, 6.03], "O15": [0.67, 10.55, 2.37], "O23": [9.97, 3.46, 9.28], "O27": [3.72, 1.81, 3.33], "O28": [4.83, 0.79, 5.8], "O29": [0.66, 9.39, 8.22], "O31": [4.88, 0.26, 10.38], "O32": [7.72, 2.46, 7.78], "O38": [4.6, -0.28, 1.85], "O42": [10.88, 8.15, 3.15], "O51": [5.7, 3.27, 6.02], "O53": [8.21, 5.22, 8.23], "O55": [5.99, 0.3, 6.51], "O56": [1.75, 1.8, 8.67], "O63": [2.69, 10.69, 8.83], "O71": [5.09, 9.17, 7.75], "O73": [2.66, 10.52, 4.36], "O74": [3.9, 4.71, 8.68], "Ta77": [3.31, 2.65, 1.72], "Ta81": [3.39, 1.11, 9.51], "Ta100": [6.49, 8.72, 8.67], "Ta104": [6.74, 1.76, 5.5], "Ag105": [3.3, 10.04, 6.7]}}, {"charge": "−3", "unpaired_electrons": 1, "carriers": "on or beside the defect", "lowest_of_the_charges_tried_at_fermi_levels": "above 1.91 eV and below 2.03 eV", "formation_energy_in_r2scan_ev": 15.38, "correction_included_in_hse06_ev": 0.55, "bonds_of_the_added_Ag": "O at 1.97, O at 2.02, O at 2.17, O at 2.51 Å", "atoms_with_most_spin": [{"atom": "Ag105", "spin": 0.53}, {"atom": "O28", "spin": 0.16, "from_the_added_atom_angstrom": 2.0, "bonds": "Ag at 2.02, Ta at 2.03, Ta at 2.14 Å"}, {"atom": "O55", "spin": 0.13, "from_the_added_atom_angstrom": 2.2, "bonds": "Ta at 1.92, Ta at 2.06, Ag at 2.17 Å"}], "other_minima": [{"uncorrected_energy_over_this_in_hse06_ev": 0.2, "unpaired_electrons": 1}, {"uncorrected_energy_over_this_in_hse06_ev": 2.87, "unpaired_electrons": 1, "carriers": "some trapped elsewhere in the film"}], "unpaired_electrons_tried_in_either_method": [1], "starts": {"HSE06": 4, "r²SCAN": 21}, "largest_force_ev_per_angstrom": 0.037, "relaxed_positions_of_atoms_that_moved_over_0.15_angstrom": {"O2": [5.15, 3.12, 1.35], "O4": [4.25, 2.15, 8.22], "O5": [6.41, 1.08, 3.84], "O9": [8.51, 0.52, 5.93], "O10": [6.01, 8.99, 10.6], "O16": [1.42, 1.74, 1.81], "O26": [8.14, 2.84, 5.04], "O27": [3.71, 1.83, 3.21], "O28": [4.64, 0.92, 5.54], "O30": [2.74, 4.43, 1.98], "O32": [7.87, 2.65, 7.84], "O35": [10.48, 4.7, 5.14], "O44": [3.28, 2.17, -0.18], "O51": [5.68, 3.28, 6.02], "O56": [1.67, 1.74, 8.64], "O71": [5.15, 9.15, 7.98], "O72": [10.19, 1.03, 8.06], "O73": [2.65, 10.49, 4.25], "O74": [3.9, 4.7, 8.65], "Ta77": [3.29, 2.69, 1.63], "Ta81": [3.34, 1.09, 9.46], "Ta82": [8.75, 4.36, 4.26], "Ta92": [0.12, 2.71, 8.98], "Ta99": [8.37, 0.7, 8.01], "Ta104": [6.64, 1.68, 5.59], "Ag105": [4.45, 10.66, 6.92]}}, {"charge": "−4", "unpaired_electrons": 0, "carriers": "on or beside the defect", "lowest_of_the_charges_tried_at_fermi_levels": "above 2.03 eV", "formation_energy_in_r2scan_ev": 16.85, "correction_included_in_hse06_ev": 0.91, "bonds_of_the_added_Ag": "O at 2.22, O at 2.31, O at 2.33, O at 2.54 Å", "unpaired_electrons_tried_in_either_method": [0, 2], "starts": {"HSE06": 1, "r²SCAN": 17}, "largest_force_ev_per_angstrom": 0.021, "relaxed_positions_of_atoms_that_moved_over_0.15_angstrom": {"O2": [5.13, 3.12, 1.38], "O3": [7.77, 10.24, 8.49], "O4": [4.22, 2.16, 8.25], "O5": [6.47, 0.99, 3.76], "O9": [8.45, 0.44, 5.89], "O10": [5.99, 9.2, 10.43], "O13": [9.59, 10.25, 0.25], "O14": [6.82, 10.68, 1.24], "O15": [0.71, 10.54, 2.34], "O16": [1.4, 1.72, 1.83], "O17": [8.59, 8.13, 1.48], "O18": [6.34, 3.97, 10.08], "O26": [8.07, 2.8, 5.11], "O27": [3.72, 1.77, 3.2], "O28": [4.75, 0.78, 5.5], "O31": [4.83, 0.28, 10.38], "O32": [7.93, 2.74, 8.16], "O33": [5.17, 8.47, 1.81], "O34": [8.65, 4.42, 0.34], "O35": [10.47, 4.67, 5.16], "O38": [4.54, -0.33, 1.79], "O44": [3.24, 2.17, -0.16], "O48": [7.75, 2.09, 1.15], "O53": [8.41, 5.46, 8.31], "O56": [1.63, 1.75, 8.7], "O60": [-0.16, 1.6, 10.6], "O63": [2.69, 10.67, 8.81], "O66": [8.15, 0.96, 9.99], "O71": [5.22, 9.3, 7.72], "O72": [10.16, 1.15, 8.0], "O73": [2.69, 10.44, 4.29], "O74": [3.93, 4.73, 8.7], "Ta77": [3.26, 2.65, 1.66], "Ta78": [4.75, 0.1, 3.64], "Ta81": [3.32, 1.09, 9.49], "Ta82": [8.71, 4.27, 4.3], "Ta92": [0.08, 2.71, 9.01], "Ta95": [8.29, 4.01, 9.42], "Ta99": [8.32, 0.72, 8.05], "Ta100": [6.56, 8.74, 8.68], "Ta104": [6.53, 1.56, 5.61], "Ag105": [3.49, 10.23, 6.69]}}]}